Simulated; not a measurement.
{"formula": "Sr2Au3Al4Si", "space_group": "P-4m2", "property": "plasma frequency and Fermi velocity", "method": {"name": "r²SCAN", "program": "The DFT code and BoltzTraP2 26.3.1", "known_error": "In our tests on 28 metals, its plasma frequencies missed the measured ones by 13% in the median and were mostly too high, most of all in the magnets Fe and FeSn, at 1.7 and 2.6 times the measured."}, "notes": ["BoltzTraP2 interpolated the bands from 1560 irreducible k-points. The sums over the Fermi surface are at 300 K, without spin–orbit coupling. The plasma frequency is Drude's, unscreened. All electrons are taken to have one mean free path λ, which isn't calculated. Correlations that make electrons heavier are left out."], "structure": {"cell": {"a": 4.43, "c": 10.662}, "sites": [["Sr", "2g", 0, 0.5, 0.2466], ["Au", "1a", 0, 0, 0], ["Au", "2g", 0, 0.5, 0.6293], ["Al", "1c", 0.5, 0.5, 0.5], ["Al", "1d", 0, 0, 0.5], ["Al", "2g", 0, 0.5, 0.8695], ["Si", "1b", 0.5, 0.5, 0]], "relaxed_in": "r²SCAN", "starting_structure": "a calculated one from the Alexandria database"}, "values": {"plasma_frequency_eV": 4.89, "rms_fermi_velocity_1e5_m_per_s": 6.7, "resistivity_times_mean_free_path_1e-16_ohm_m2": 14.5, "lowest_plasma_frequency_eV": 3.04, "highest_plasma_frequency_eV": 5.59, "resistivity_times_mean_free_path_along_best_axis_1e-16_ohm_m2": 11.2, "resistivity_times_mean_free_path_along_worst_axis_1e-16_ohm_m2": 34.5}, "ground_state": {"method": "r²SCAN", "program": "dft", "energy_above_hull_meV_per_atom": 48, "magnetic_order": "none"}, "notes_on_the_results": {"notes": ["The plasma frequency is 5.59 eV in the ab plane and 3.04 along c, with a root mean square of 4.89. On their own k-mesh, these sums have 0.43 states per eV and atom at the Fermi level.", "The resistivity times λ is 11.2 × 10⁻¹⁶ Ω m² in the ab plane and 34.5 along c, with a harmonic mean of 14.5."]}, "run_times": {"this_property": ["r²SCAN single point with band energies (10 atoms, 256 k-points, bands at 50 k-points): 30 s on 4 vCPUs (AMD EPYC).", "r²SCAN single point with band energies, 8 runs (10 atoms, 256 k-points): from 13 s (bands at 105 k-points) to 53 s (bands at 1,560 k-points) on 16 vCPUs (AMD EPYC), summing to 3.3 min.", "BoltzTraP2, band interpolation and Boltzmann transport, 5 runs (10 atoms, 5 bands): from 6 s (50 irreducible k-points) to 28 s (1,560 irreducible k-points) on 4 vCPUs (AMD EPYC), summing to 60 s.", "Together these used 59 vCPU-minutes."]}}